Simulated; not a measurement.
{"formula": "GaAl3N4", "space_group": "P-43m", "property": "point defect", "of": {"defect": "N on Ga's site"}, "method": {"name": "r²SCAN supercell at one k-point, searched from several starting structures in PBEsol, corrected for its size, and set against HSE06's band edges", "program": "VASP 6.6.1, with our DFT code for the band edges and the permittivity, and pydefect 0.10.1 for the correction", "known_error": "This sort of defect wasn't checked systematically, but donors' levels deeper than 0.1 eV were 0.4 eV from measured ones on average, and anion vacancies' 0.6 eV; formation energies were 0.5 eV off for Schottky and Frenkel pairs, nearly all in halides, and a like calculation of neutral oxygen vacancies was 0.8 eV off."}, "notes": ["Aligned by the mean electrostatic potential, HSE06's valence-band top lies 0.65 eV below r²SCAN's, and its conduction-band bottom 0.01 eV below r²SCAN's, whose gap is 4.00 eV with the supercell's settings. Unless it is said below, a deep level stays put while those edges move, so its depth changes by that edge's shift.", "N₂ is taken as no richer than at 1000 K and 1 bar, and all else is at 0 K.", "The remaining notes are on the crystal's structure and ground state.", "The gap in r²SCAN is typically 20 to 30% too narrow, by our tests."], "caution": "Some of these results are doubtful; see the notes after them.", "values": {"host_band_gap_eV": 4.63, "stable_charges": null, "transition_levels": [{"charges": "+2/+1", "above_valence_band_eV": 1.25, "below_conduction_band_eV": 3.38}, {"charges": "+1/0", "above_valence_band_eV": 2.21, "below_conduction_band_eV": 2.42}, {"charges": "0/-1", "above_valence_band_eV": 2.87, "below_conduction_band_eV": 1.76}, {"charges": "-1/-2", "above_valence_band_eV": 4.28, "below_conduction_band_eV": 0.35}], "formation_energy_with_fermi_level_at_valence_band_top_eV": {"+2": 5.73, "+1": 6.97, "0": 9.19, "-1": 12.05, "-2": 16.33}, "formation_energy_with_fermi_level_in_mid_gap_eV": 9.19, "growth_for_these_energies": {"favours_the_defect": "most", "chemical_potentials_from_elements_at_0_K_eV": {"N": -1.03, "Ga": -0.28}, "in_equilibrium_with": ["the phases into which the crystal would decompose, in its place", "N₂ gas at 1000 K and 1 bar", "solid AlN from the Materials Project"]}, "opposite_growth": {"chemical_potentials_from_elements_at_0_K_eV": {"N": -1.31, "Ga": 0.0}, "in_equilibrium_with": ["the phases into which the crystal would decompose, in its place", "elemental Ga", "solid AlN from the Materials Project"], "adds_to_formation_energy_eV": 0.55}, "unpaired_electrons": {"+2": 0, "+1": 1, "0": 0, "-1": 1, "-2": 0}, "capture_of_a_carrier": {"charge_before": 1, "captures": "electron", "zero_phonon_line_eV": 2.42, "relaxation_energy_eV": 1.1, "mean_phonon_energy_meV": 54, "huang_rhys_factor": 20.5, "classical_barrier_to_nonradiative_capture_eV": 0.39, "emission_peak_if_radiative_eV": 1.32, "emission_width_at_300_K_eV": 0.65}}, "structure": {"cell": {"a": 4.401}, "sites": [["Ga", "1a", 0, 0, 0], ["Al", "3c", 0, 0.5, 0.5], ["N", "4e", 0.2555, 0.2555, 0.2555]], "relaxed_in": "r²SCAN", "starting_structure": "a calculated one from the Open Quantum Materials Database"}, "ground_state": {"method": "r²SCAN", "program": "our DFT code", "energy_above_hull_meV_per_atom": 20, "magnetic_order": "none"}, "notes_on_the_results": {"notes": ["Charges from +2 to −2 were calculated, in a supercell of 72 atoms whose images lie 9.8 Å apart. There, at one mean-value k-point, away from Γ, VASP relaxed 16 defect structures with PBEsol, and then, with r²SCAN, the best at each charge that the defect held. A relaxation stops, often at its first step in the second functional, once it is predicted to gain under 4 meV more in the first or 8 meV in the second, and that gain is counted. One that runs out of steps may have up to 50 meV left. The size correction (after Kumagai and Oba) uses a static permittivity of 8.4.", "At a charge of +2, it has 4 N at 1.56 Å, where Ga had 4 N at 1.95 Å. At a charge of +1, with one unpaired electron and 82% of the atoms' spin on two N, it has 3 N at 1.51 Å, where Ga had 4 N at 1.95 Å (of which 1 N is now 2.39 Å away), and lies 0.3 Å off the site. At a charge of 0, it has 3 N at 1.56 Å, where Ga had 4 N at 1.95 Å (of which 1 N is now 3.01 Å away), and lies 0.9 Å off the site. At a charge of −1, with one unpaired electron and 60% of the atoms' spin on one N, it has 2 N at 1.50 Å, where Ga had 4 N at 1.95 Å (of which 2 N are now 2.41 to 3.07 Å away), and lies 1.0 Å off the site. At a charge of −2, it has 2 N at 1.63 to 1.80 Å, where Ga had 4 N at 1.95 Å (of which 2 N are now 2.37 to 2.93 Å away), and lies 0.8 Å off the site.", "These energies put the crystal 20 meV per atom above its competing phases of other formulas, which is within the functional's error, so it is taken as level with them, which narrows the chemical potentials' range or fixes them.", "At a charge of +1 the defect can capture an electron from the conduction-band bottom, which frees 2.42 eV. The atoms then move, by 2.4 amu^½ Å in mass-weighted distance, and give 1.10 eV to phonons, so the emission peaks at 1.32 eV. Of that relaxation, 0.21 eV is the correction for the cell's size, mostly for the ions' polarisation beyond it. The motion and its forces are only those within the cell. By the forces that set off that motion, the phonons' mean energy is 54 meV, and so the Huang–Rhys factor is 21. That makes the band 0.57 eV wide at half its height in the cold, and 0.65 eV at 300 K. The two states' parabolas cross 0.39 eV up, which is the classical barrier to capture without light. Any error in HSE06's gap passes into these energies. Stiff modes rule the phonons' mean energy, so the Huang–Rhys factor is a lower bound. In our tests in GaN, this method's emission peaks were 0.15 to 0.9 eV too low.", "A separate search, for the crystal's doping limits, found this defect lower, with a formation energy at the valence-band top of 20.56 eV at a charge of −3. So which charges are stable isn't settled, nor is any level or energy that this undercuts.", "These numbers aren't settled, and are only for information. The charges that came out stable are +2, +1, 0, −1 and −2.", "Only the nearest neighbours are listed, so longer bonds may be left out. HSE06 often makes so wide a gap too narrow, by a few tenths of an eV or, in the widest, by over 2 eV, so levels may lie further from one edge or both than is given, and one just inside the true gap may be missed. The edges' error also passes into the formation energies of charged states, and of those with a shallow or localised carrier.", "The remaining notes are on the crystal's structure and ground state.", "Another structure of this formula, one from Alexandria in space group Pmn2_1, lies 18 meV per atom below the crystal."]}, "run_times": {"this_property": ["Our DFT code, r²SCAN single point (8 atoms, 5×5×5 k-mesh): 5 s on 4 vCPUs (AMD EPYC).", "Our DFT code, HSE06 single point with band energies (8 atoms, 54 k-points, bands at 1 k-point): 8 s on 16 vCPUs (AMD EPYC).", "Our DFT code, r²SCAN single point with band energies (8 atoms, 256 k-points, bands at 4 k-points): 6 s on 4 vCPUs (AMD EPYC).", "Our DFT code, r²SCAN DFPT Γ-point phonons, permittivity and Born charges with their ground state (8 atoms, 5×5×5 k-mesh, further k-points of its own for the field's response): 20 s on 4 vCPUs (AMD EPYC).", "pydefect, finite-size charge corrections, 17 runs: 2 to 4 s each on 4 vCPUs (Intel Xeon), summing to 53 s.", "Its runs, timed or not, include those on the perfect crystal, and any on an element, but not those behind its hull of competing phases."]}}